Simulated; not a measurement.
{"formula": "NaSrAlH6", "space_group": "F-43m", "property": "relaxed structure and formation energy", "method": {"name": "r²SCAN", "program": "dft", "known_error": "On compounds other than oxides and halides in our tests, it missed measured formation enthalpies by 0.06 eV per atom and volumes by 1.6% on average. Its competing phases and elements may have used any of our builds. Put on one zero, their energies agreed within 0.13 meV per atom in nine of ten, but about one magnetic run in fifty ended in another state."}, "notes": ["A learned potential took the relaxation's first steps, and DFT finished it. No distortion of lower symmetry was looked for, except any that an order of spins or orbitals brings, so the crystal may be unstable against one.", "The hull is built from a list of measured and predicted phases of these elements, in the same method. Most of those were relaxed by a learned potential and then loosely by DFT, which in a few left the potential's cell as it was.", "The formation energy leaves out zero-point energy, which matters with so much hydrogen.", "The formation energy is relative to bcc Na, fcc Sr (ferromagnetic in r²SCAN, unlike the real metal; the moments lower that metal by about 8 meV per Sr atom), fcc Al and H₂ molecules.", "The gap in r²SCAN is typically 20 to 30% too narrow, by our tests."], "values": {"formation_energy_eV_per_atom": -0.385, "energy_above_hull_meV_per_atom": 10, "cohesive_energy_eV_per_atom": 2.66, "band_gap_eV": 3.18, "gap_is_direct": true, "least_direct_gap_eV": 3.18, "density_g_per_cm3": 2.36, "volume_Å3_per_atom": 11.22, "magnetic_order": "none", "dimensions_of_bonding": 3, "is_polar": false, "nearest_neighbours_Å": {"Al–H": 1.73, "Na–H": 2.62, "Sr–H": 2.62}, "neighbours": {"Na": "12 H at 2.62 Å [NaH₁₂ cuboctahedron]", "Sr": "12 H at 2.62 Å [SrH₁₂ cuboctahedron]", "Al": "6 H at 1.73 Å [AlH₆ octahedron]", "H": "1 Al at 1.73 Å, 2 Na at 2.62 Å and 2 Sr at 2.62 Å"}, "shortest_distances_of_other_pairs_Å": {"Na–Al": 3.2, "Sr–Al": 3.2, "Na–Sr": 3.7}, "lowest_mixture_of_other_formulas": [{"formula": "Na3AlH6", "space_group": "P2_1/c", "share_of_atoms": 0.37, "formation_energy_eV_per_atom": -0.265, "structure_is_from": "the Materials Project"}, {"formula": "Sr2AlH7", "space_group": "C2/c", "share_of_atoms": 0.37, "formation_energy_eV_per_atom": -0.506, "structure_is_from": "the Materials Project"}, {"formula": "SrAlH5", "space_group": "P2_12_12_1", "share_of_atoms": 0.259, "formation_energy_eV_per_atom": -0.411, "structure_is_from": "the Materials Project"}], "energy_above_that_mixture_meV_per_atom": 7}, "structure": {"cell": {"a": 7.392}, "sites": [["Na", "4a", 0, 0, 0], ["Sr", "4b", 0.5, 0.5, 0.5], ["Al", "4c", 0.25, 0.25, 0.25], ["H", "24g", 0.0156, 0.25, 0.25]], "relaxed_in": "r²SCAN", "before_relaxation": {"source": "a calculated one, made by putting other elements into a structure from the Materials Project or the Crystallography Open Database and relaxing it with the learned potential PET-OMat", "space_group": "F-43m", "cell": {"a": 7.424}, "sites": [["Na", "4a", 0, 0, 0], ["Sr", "4b", 0.5, 0.5, 0.5], ["Al", "4c", 0.25, 0.25, 0.25], ["H", "24g", 0.0154, 0.25, 0.25]]}}, "notes_on_the_results": {"notes": ["Through its 12 H, Na shares faces with 6 Sr and 4 Al, and corners with 12 Na. Through its 12 H, Sr shares faces with 6 Na and 4 Al, and corners with 12 Sr. Through its 6 H, Al shares faces with 4 Na and 4 Sr.", "The crystal lies 10 meV per atom above another structure of this formula, one built by analogy with a form of NaSrAlF₆, in space group Pna2_1. That structure has a formation energy of −0.396 eV per atom and 11.3 Å³ per atom, and is listed with 72 atoms in its primitive cell. On its own mesh of k-points, that structure's gap is 3.0 eV in r²SCAN.", "The SrAlH₅ in the mixture lies 8 meV per atom below a measured form, which is in space group Pbcm (COD 3000167).", "No moments survive from a start with parallel spins.", "The band gap is direct, at X."]}, "run_times": {"relaxation_and_ground_state": ["r²SCAN single point, 2 runs (9 atoms): 7 s (7×7×7 k-mesh) and 8 s (5×5×5 k-mesh, spin-polarised) on 4 vCPUs (AMD EPYC).", "r²SCAN relaxation (9 atoms, 5×5×5 k-mesh, 5 steps): 11 s on 4 vCPUs (AMD EPYC).", "r²SCAN single point with band energies, 2 runs (9 atoms, 5×5×5 k-mesh): 7 s (bands at 30 k-points) and 7 s (bands at 3 k-points) on 4 vCPUs (AMD EPYC).", "Together these used 2.7 vCPU-minutes."]}}